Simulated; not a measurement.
{"formula": "GeO2", "space_group": "P4_2/mnm", "property": "point defect", "of": {"defect": "F on O's site"}, "method": {"name": "DD-RSH-CAM supercell at one k-point, with the atoms relaxed from where r²SCAN left them after a search in PBEsol, and corrected for its size, with r²SCAN's changes of energy in a larger supercell of 234 atoms", "program": "VASP 6.6.1, with our DFT code for the band gap and the permittivities, and pydefect 0.10.1 for the correction", "known_error": "Seventeen donors' levels were 0.19 eV from measured ones on average, but the six deeper than 0.1 eV were 0.4 off and the worst 1.7; those tests had no larger supercell and no relaxation in the hybrid."}, "notes": ["Charges from +1 to −1 were calculated, in a supercell of 96 atoms whose images lie 10.5 Å apart. There, at one mean-value k-point, away from Γ, VASP relaxed eight defect structures with PBEsol, and then, with r²SCAN, the best at each charge that the defect held. A relaxation stops, often at its first step in the second functional, once it is predicted to gain under 4 meV more in the first or 8 meV in the second, and that gain is counted. One that runs out of steps may have up to 50 meV left. The size correction (after Kumagai and Oba) uses a static permittivity of 10.4 to 14.1 by axis.", "A DX centre isn't ruled out, since the search has missed that deep state of charge −1 in other such donors. Only the nearest neighbours are listed, so longer bonds may be left out.", "The remaining notes are on the crystal's structure and ground state.", "The gap in r²SCAN is typically 20 to 30% too narrow, by our tests."], "caution": "Some of these results are doubtful; see the notes after them.", "structure": {"cell": {"a": 4.411, "c": 2.87}, "sites": [["Ge", "2a", 0, 0, 0], ["O", "4f", 0.306, 0.306, 0]], "relaxed_in": "r²SCAN", "starting_structure": "a measured one from the Crystallography Open Database"}, "values": {"host_band_gap_eV": 5.2, "stable_charges": [1, 0], "further_charges_may_be_stable": true, "transition_levels": [{"charges": "+1/0", "above_valence_band_eV": 5.18, "below_conduction_band_eV": 0.02, "kind": "shallow donor"}]}, "ground_state": {"method": "r²SCAN", "program": "our DFT code", "energy_above_hull_meV_per_atom": 0, "magnetic_order": "none"}, "notes_on_the_results": {"notes": ["VASP then relaxed the perfect cell and two of the defect's structures in DD-RSH-CAM, on the same lattice. The perfect cell's atoms moved by up to 0.01 Å, which gained 0.09 eV, and the defect's structures were given the same moves beforehand. The valence-band top is the perfect cell's highest level, moved by r²SCAN's step from its k-point to the true top. The gap of 5.20 eV is DD-RSH-CAM's by our DFT code on r²SCAN's structure, plus the 0.07 eV by which relaxing widened it at the cell's k-point. DD-RSH-CAM's share of exact exchange falls from 100% at short range to 25% at long range, which is the inverse of the crystal's electronic permittivity, and is half way between at 0.3 Å.", "With r²SCAN, VASP also relaxed the states that are stable or nearly so in a larger supercell, of 234 atoms whose images lie 13.5 Å apart, and corrected them likewise. That changed their energies by −0.03 eV at +1. DD-RSH-CAM wasn't run in that cell, and its energies at those charges are given the same changes.", "As the Fermi level rises through the gap, the defect's charge goes from +1 to 0. (+1/0) is shallow: no deeper state of its electron was found, and a hydrogen-like model with a calculated band mass of 0.27 free-electron masses binds it by roughly 0.022 eV. No negative state was found to be stable in the gap.", "Counting from the valence-band top, the study from r²SCAN's energies, in HSE06's gap of 3.7 eV, has (+1/0) shallow, about 0.022 eV from the conduction-band bottom by a hydrogen-like model.", "At a charge of +1, it has 3 Ge at 2.01 to 2.08 Å and 1 O at 2.38 Å, where O had 3 Ge at 1.87 to 1.92 Å and 1 O at 2.40 Å.", "In DD-RSH-CAM some of the charge is in a band at a charge of 0, so that state is left out.", "The defect's own relaxation in DD-RSH-CAM gained 0.02 eV at +1.", "These further numbers aren't settled. A state at a charge of 0 isn't counted, since some of the charge is in a band. If it is counted, then by DD-RSH-CAM's own states, at +1 and 0, (+1/0) lies 0.44 eV inside the conduction band. The energy of so spread an electron depends on the cell. At its one k-point, the perfect crystal's lowest empty level lies 1.08 eV above the conduction-band bottom, and the electron gains up to 0.46 eV by exchange with itself.", "A shallow level's depth isn't the hybrid's own, since the model takes its mass and permittivity from the study in r²SCAN. In our tests on nine oxides of Zn, Cd or main-group metals, DD-RSH-CAM's gap was always wider than the measured one, by 0.7 eV on average. So this gap may be too wide, and levels may lie nearer one edge or both than is given."]}, "run_times": {"this_property": ["Our DFT code, r²SCAN DFPT permittivity and Born charges with their ground state (6 atoms, 250 k-points, 250-point k-mesh for the density and further k-points of its own for the field's response): 16 s on 4 vCPUs (Intel Xeon).", "Our DFT code, RPA@r²SCAN dielectric matrix at one q-point with its ground state (6 atoms, 8 k-points, 501 empty bands, 150 eV screening cutoff): 3 s on 4 vCPUs (AMD EPYC).", "Our DFT code, DD-RSH-CAM single point (6 atoms, 200 k-points): 9 s on 16 vCPUs (AMD EPYC).", "Our DFT code, r²SCAN single point (6 atoms, 160 k-points): 4 s on 4 vCPUs (AMD EPYC).", "Our DFT code, HSE06 single point (6 atoms, 200 k-points): 10 s on 16 vCPUs (AMD EPYC).", "Our DFT code, r²SCAN single point with band energies (6 atoms, 490 k-points, bands at 4 k-points): 6 s on 4 vCPUs (AMD EPYC).", "Our DFT code, r²SCAN DFPT Γ-point phonons, permittivity and Born charges with their ground state (6 atoms, 250 k-points, 250-point k-mesh for the density and further k-points of its own for the field's response): 24 s on 4 vCPUs (AMD EPYC).", "pydefect, finite-size charge corrections, 11 runs: 2 to 4 s each on 4 vCPUs (AMD EPYC), summing to 26 s.", "Its runs, timed or not, include those on the perfect crystal, and the semilocal search for the defect's structures."]}}